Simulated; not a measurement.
{"formula": "SmTb(PO4)2", "space_group": "I-4m2", "property": "effective masses", "method": {"name": "r²SCAN without spin–orbit coupling or phonons, as the bare bands' conductivity masses, averaged over each edge's carriers at 300 K", "program": "Our DFT code and BoltzTraP2 26.3.1"}, "notes": ["A carrier's mass is the harmonic mean over directions.", "The distance to the next band is the least at one k-point, among the states within 0.1 eV of the edge.", "Real 4f levels, which are left out, can lie within the gap, and then take the place of a band edge.", "Coordinates of k are in the reciprocal axes of the conventional cell.", "The remaining notes are on the crystal's structure and ground state.", "Sm and Tb are calculated as trivalent, with their 4f electrons held in the core, so those moments and levels are left out. Their PAW files are pslibrary's, regenerated with an added f projector that was set by agreement with VASP.", "The gap in r²SCAN is usually too narrow, unless a real 4f level lies inside it."], "caution": "Some of these results are doubtful; see the notes after them.", "structure": {"cell": {"a": 6.981, "c": 6.089}, "sites": [["Sm", "2a", 0, 0, 0], ["Tb", "2c", 0, 0.5, 0.25], ["P", "2b", 0, 0, 0.5], ["P", "2d", 0, 0.5, 0.75], ["O", "8i", 0.1746, 0, 0.6556], ["O", "8i", 0.3279, 0, 0.0915]], "relaxed_in": "r²SCAN", "starting_structure": "a guess, made by putting other elements into another crystal's structure, and relaxing or resizing it with learned potentials"}, "values": {"electron_mass_mₑ": 1.8, "electron_masses_by_direction_mₑ": {"in the ab plane": 1.7, "along c": 1.9}, "electron_density_of_states_mass_mₑ": 4.2, "effective_density_of_conduction_states_at_300_K_per_cm3": 2.2e+20, "conduction_bottom_at": "near k = (0.33, 0.33, 0)", "distance_to_the_next_conduction_band_eV": 0.11, "hole_mass_mₑ": 3.3, "hole_masses_by_direction_mₑ": {"in the ab plane": 2.5, "along c": 8.3}, "hole_density_of_states_mass_mₑ": 4.5, "effective_density_of_valence_states_at_300_K_per_cm3": 2.4e+20, "valence_top_at": "Γ", "distance_to_the_next_valence_band_eV": 0.03}, "ground_state": {"method": "r²SCAN", "program": "our DFT code", "energy_above_hull_meV_per_atom": 2, "magnetic_order_without_4f_moments": "none"}, "notes_on_the_results": {"notes": ["The remaining notes are on the crystal's structure and ground state.", "Sm's empty 4f level may really lie below the conduction band, and narrow the gap. Tb's filled 4f level can really lie above the anions' bands, and narrow the gap greatly."], "on_the_method": {"known_error": "We have no test on bands as narrow as its holes', whose masses depend strongly on the functional, and whose real carriers often hop as small polarons."}}, "run_times": {"this_property": ["Our DFT code, r²SCAN single point with band energies, 3 runs (12 atoms, 4×4×4 k-mesh): from 13 s (bands at 2 k-points) to 21 s (bands at 40 k-points) on 4 vCPUs (Intel Xeon), summing to 50 s.", "Our DFT code, r²SCAN single point with band energies, 4 runs (12 atoms, 4×4×4 k-mesh): from 13 s to 29 s (both of those: bands at 320 k-points) on 16 vCPUs (Intel Xeon), summing to 78 s.", "BoltzTraP2, band interpolation and Boltzmann transport (12 atoms, 6 bands, 549 irreducible k-points): 19 s on 4 vCPUs (AMD EPYC).", "Together these used 25 vCPU-minutes."]}}